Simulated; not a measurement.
{"defect": "interstitial O", "place": "0.6 Å into the amorphous SiO₂ from interface 1, 4H-SiC(1-100) under SiO₂", "stack": "SiO₂ on 4H-SiC(1-100)", "series": ["interstitial O in a stack of SiO₂ on 4H-SiC(1-100), by its depth at interface 1, 4H-SiC(1-100) under SiO₂"], "model": "The clean cell has 265 atoms and is 12.3 × 10.1 Å in the plane. It repeats 13 Å of 4H-SiC and 12 Å of amorphous SiO₂, with no vacuum. In the plane the 4H-SiC has r²SCAN's lattice constant (a = 3.078 Å). The film is one small, fully bonded network of about 2.2 g/cm³, which stands in for the glass. Interface 1 has seven Si–O, four C–Si and three C–O bonds to the film. Interface 2 has seven Si–O, five C–Si and two C–O bonds to the film. The cell is one of 48 networks that were annealed by switching bonds under a model of springs, with four H atoms on chosen sorts of site. The learned potential PET-MAD relaxed the lowest, and r²SCAN chose among eight for a low energy, a clean gap, a small field in the channel and a usual density. The cell was aged until 47 anneals and pushes with PET-MAD proposed nothing that r²SCAN put 0.01 eV lower. r²SCAN then relaxed its atoms and its period. A real interface has many local structures, and this is only one.", "method": "Plane-wave PAW DFT in our DFT code, with waves that fade out about a cutoff of 510 eV and end at 561, the one k-point (¼, ¼, ¼) and 0.01 eV of Gaussian smearing. The meta-GGA r²SCAN and the screened hybrid HSE06 each relaxed all the atoms, at a fixed lattice. The learned potential PET-MAD, which knows no charge, relaxed 72 starts near this site and proposed 31 forms. Rough neutral single points, and then the relaxed states' orbitals, suggested which charges could be stable with the Fermi level between about -1.6 and 4.7 eV on HSE06's scale below. No charge past ±4 was tried, nor past ±2 in a cell that differs from the clean one only by an O atom or an added H. r²SCAN relaxed the likeliest forms, and some that were built by rule, with the charge +2, +1, 0, −1 or −2. In each charge that it held, it also relaxed any new form among the lowest two that another learned potential found from those forms and 32 or more distortions. That search had two rounds, whose starts and forms are counted together, repeats included. The second had more and other distortions, and handed up to twice as many forms to r²SCAN. HSE06 relaxed the lowest of them and further starts, with the charge +2, +1, 0, −1 or −2. Each charge's lowest state was then solved again, in every functional, with a free spin and a search for lower electronic states. A charge counts only if it stays at the defect. Its periodic images are removed by this study's own solution of Komsa and Pasquarello's model, with a Gaussian charge and a fitted dipole between layers of calculated permittivity, lined up at the far atoms. As a check, HSE06 relaxed each state again in a cell of twice the area, without that search. A layer's band edges are calculated apart, in the same functional on a k-mesh, and lined up by the potential at its inner atoms. They are the bulk material's, and lack a thin layer's confinement, though a monolayer's are those of the lone sheet. A crystal's have r²SCAN's shift from spin–orbit coupling, which nothing else has, and a glass's lie in the tails of its bands. No energy has vibrations or temperature.", "known_errors": "Against 10 measured levels of dangling bonds at Si and SiC under SiO₂, HSE06 was 0.58 eV off on average (28% of the gap). That failed our check, as it did no better between like cases than predicting no change. On Si its +1/0 levels were on average 0.31 eV too low (28%), and its 0/−1 levels 0.13 eV too high (12%). On SiC those of a C adatom over a second-layer C, which may not be the measured centre, were 2.01 eV too high (62%). On the hollow site, which was tried afterwards, its +1/0 level was 0.43 eV too low (13%), and its 0/−1 level 0.92 eV too high (28%). Against 46 measured levels of main-group defects in bulk crystals, placed in the middle of such stacks' channels, HSE06 gave a value for 43, and was 0.13 eV off on average (7% of the gap). That missed our marks, but beat predicting no change between like cases. Against 24 measured levels of transition metals placed likewise, HSE06 was 0.18 eV off on average (13% of the gap). That passed our check. Against 9 measured levels in insulators, which are less surely assigned, HSE06 gave a value for 7, and was 0.54 eV off on average (8% of the insulator's calculated gap), mostly too low. That missed our marks, but beat predicting no change between like cases. Against 36 measured valence offsets at insulators, HSE06 was 0.73 eV off on average (36% of their size), mostly too low. That missed our marks, but beat predicting no change between like cases. HSE06's isotropic hyperfine couplings were a median of 22% from 9 measured ones. That missed our marks, but beat predicting no change between like cases. A 4×4 k-mesh moved r²SCAN's formation energies of seven defects by up to 0.03 eV (about 1%) in a stack on Si that is 12 Å wide, and a Si vacancy's by 0.18 eV (about 5%) in one of 11 Å. The search for forms had one round unless the method says two, and it can miss a lower one, above all in a glass. After one round, a harder search put some charge over 0.1 eV lower in r²SCAN in 18 of 70 random defects, by 0.55 eV on average (19% of those formation energies) and up to 1.3. After two, a third round did so in 8 of 50 others, by 0.47 eV on average (23% of those formation energies) and up to 1.0. A state with fewer than two unpaired electrons had our DFT code's light search for lower electronic states, and its standard one lowered none of 180 such states. In 139 defects, VASP's r²SCAN levels on the same structures differed by 0.02 eV on average (0.8% of the first layer's HSE06 gap).", "notes": ["A cell of twice the area moves HSE06's energy of charge +1 by -0.22 eV, so the values aren't converged to better than that.", "In a cell of twice the area, charge −1 didn't stay at the defect or gave no result, so it may be bound only by the small cell.", "The defect may have further levels in its own layer's wider gap, since a charge whose orbital lies in the bands of 4H-SiC can't be kept on it here.", "In charge +2 it lies 0.5 Å into the 4H-SiC from interface 1, 4H-SiC(1-100) under SiO₂.", "In charge +1 it lies 0.5 Å into the 4H-SiC from interface 1, 4H-SiC(1-100) under SiO₂.", "In charge −1 it lies 0.8 Å into the 4H-SiC from interface 1, 4H-SiC(1-100) under SiO₂.", "In charge −2 it lies 1.9 Å into the 4H-SiC from interface 1, 4H-SiC(1-100) under SiO₂.", "At a level outside the gap of 4H-SiC, one of the two charges would in time give its carrier to those bands. It stays at the defect here, since this thin cell's gap is wider or its own atoms hold it."], "conventions": "Edges, levels and orbitals count from each functional's own valence edge of 4H-SiC, where that layer comes nearest to the defect. A formation energy has the Fermi level there, and exchanges atoms with O₂ molecules. Atoms keep their numbers in the clean stack. The near atoms' places count from the defect's centre, with z across the layers. Each is at its periodic image nearest that, so a bond may cross the cell's edge. An IAO charge is an atom's charge in our DFT code's intrinsic atomic orbitals. A distortion includes any shift of whole layers against each other, which so small a cell can exaggerate.", "band_edges_eV": {"HSE06": {"4H-SiC": {"valence": 0.0, "conduction": 3.13}, "amorphous SiO₂": {"valence": -2.16, "conduction": 5.31}}, "HISS": {"4H-SiC": {"valence": 0.0, "conduction": 3.67}, "amorphous SiO₂": {"valence": -2.5, "conduction": 6.05}}, "TASK": {"4H-SiC": {"valence": 0.0, "conduction": 2.96}, "amorphous SiO₂": {"valence": -1.97, "conduction": 6.53}}, "r²SCAN": {"4H-SiC": {"valence": 0.0, "conduction": 2.6}, "amorphous SiO₂": {"valence": -1.74, "conduction": 4.62}}, "G₀W₀ from HSE06, in the bulk crystal, on HSE06's scale, with no like correction to the defect's levels": {"known_error": "G₀W₀'s edges aren't shown to be better than the hybrids'. It has no vertex terms or vibrations, its gap of Si is 1.41 eV, or 26% over the 1.12 measured at room temperature, and a start from r²SCAN made seven crystals' gaps 6 to 15% narrower.", "4H-SiC": {"valence": -0.68, "conduction": 3.01}}}, "lowest held charges as the Fermi level rises through the gap of 4H-SiC": {"HSE06": ["0"], "HISS": ["0"], "TASK": ["0"], "r²SCAN": ["0"]}, "charge_transition_levels": [{"charges": "+2/+1", "eV": {"HSE06": -0.26, "HISS": -0.08, "TASK": -0.59}, "against 4H-SiC": {"under the valence edge": ["HSE06", "HISS", "TASK"]}, "in_HSE06": {"both_charges_can_be_the_lowest": false, "mass_weighted_distortion_angstrom_root_u": 3.6, "note": "The two charges differ in their bonds, so the distortion and any relaxation energy include that rebonding, which may have a barrier.", "from the edges of 4H-SiC, eV": {"over_valence": -0.26, "under_conduction": 3.39}, "from the edges of amorphous SiO₂, eV": {"over_valence": 1.91, "under_conduction": 5.57}, "at the fixed atoms of charge +2": {"vertical_level_eV": 1.02, "relaxation_energy_eV": 1.28}, "eV in a cell of twice the area": -0.36}}, {"charges": "+2/0", "eV": {"HSE06": -0.91, "HISS": -0.76, "TASK": -1.22}, "against 4H-SiC": {"under the valence edge": ["HSE06", "HISS", "TASK"]}, "in_HSE06": {"both_charges_can_be_the_lowest": true, "mass_weighted_distortion_angstrom_root_u": 14.2, "note": "The two charges differ in their bonds, so the distortion and any relaxation energy include that rebonding, which may have a barrier.", "from the edges of 4H-SiC, eV": {"over_valence": -0.91, "under_conduction": 4.04}, "from the edges of amorphous SiO₂, eV": {"over_valence": 1.25, "under_conduction": 6.22}, "eV in a cell of twice the area": -0.84}}, {"charges": "+1/0", "eV": {"HSE06": -1.56, "HISS": -1.43, "TASK": -1.85, "r²SCAN": -1.85}, "against 4H-SiC": {"under the valence edge": ["HSE06", "HISS", "TASK", "r²SCAN"]}, "in_HSE06": {"both_charges_can_be_the_lowest": false, "mass_weighted_distortion_angstrom_root_u": 13.3, "note": "The two charges differ in their bonds, so the distortion and any relaxation energy include that rebonding, which may have a barrier.", "from the edges of 4H-SiC, eV": {"over_valence": -1.56, "under_conduction": 4.7}, "from the edges of amorphous SiO₂, eV": {"over_valence": 0.6, "under_conduction": 6.87}, "at the fixed atoms of charge +1": {"vertical_level_eV": 1.13, "relaxation_energy_eV": 2.69}, "eV in a cell of twice the area": -1.32}}, {"charges": "0/−1", "eV": {"HSE06": 5.09, "HISS": 5.64, "TASK": 4.98, "r²SCAN": 4.54}, "against 4H-SiC": {"over the conduction edge": ["HSE06", "HISS", "TASK", "r²SCAN"]}, "in_HSE06": {"both_charges_can_be_the_lowest": false, "note": "The two charges differ in their bonds, so the distortion and any relaxation energy include that rebonding, which may have a barrier.", "from the edges of 4H-SiC, eV": {"over_valence": 5.09, "under_conduction": -1.96}, "from the edges of amorphous SiO₂, eV": {"over_valence": 7.25, "under_conduction": 0.22}, "at the fixed atoms of charge −1": {"vertical_level_eV": 3.05, "relaxation_energy_eV": 2.04}}}, {"charges": "0/−2", "eV": {"HSE06": 3.56, "HISS": 4.03, "TASK": 3.26, "r²SCAN": 3.11}, "against 4H-SiC": {"over the conduction edge": ["HSE06", "HISS", "TASK", "r²SCAN"]}, "in_HSE06": {"both_charges_can_be_the_lowest": true, "mass_weighted_distortion_angstrom_root_u": 12.9, "note": "The two charges differ in their bonds, so the distortion and any relaxation energy include that rebonding, which may have a barrier.", "from the edges of 4H-SiC, eV": {"over_valence": 3.56, "under_conduction": -0.43}, "from the edges of amorphous SiO₂, eV": {"over_valence": 5.72, "under_conduction": 1.75}, "eV in a cell of twice the area": 3.54}}, {"charges": "−1/−2", "eV": {"HSE06": 2.03, "HISS": 2.42, "TASK": 1.55, "r²SCAN": 1.68}, "against 4H-SiC": {"in the gap": ["HSE06", "HISS", "TASK", "r²SCAN"]}, "in_HSE06": {"both_charges_can_be_the_lowest": false, "note": "The two charges differ in their bonds, so the distortion and any relaxation energy include that rebonding, which may have a barrier.", "from the edges of 4H-SiC, eV": {"over_valence": 2.03, "under_conduction": 1.1}, "from the edges of amorphous SiO₂, eV": {"over_valence": 4.19, "under_conduction": 3.28}, "at the fixed atoms of charge −2": {"vertical_level_eV": 0.79, "relaxation_energy_eV": 1.24}}}], "U = E(q+1) + E(q−1) − 2E(q), in eV, by q": {"+1": {"HSE06": -1.3, "HISS": -1.34, "TASK": -1.26}, "0": {"HSE06": 6.65, "HISS": 7.07, "TASK": 6.83, "r²SCAN": 6.39}, "−1": {"HSE06": -3.06, "HISS": -3.23, "TASK": -3.43, "r²SCAN": -2.86}}, "charge_states": [{"charge": "+2", "formation_energy_eV": {"HSE06": 0.71, "HISS": 0.17}, "in_HSE06": {"net_spin_moment_mu_B": 0, "atoms": [{"atom": "O266", "bonds_angstrom": {"C147": 1.423, "Si145": 1.717, "Si153": 1.773}, "bond_angles_degrees": [85.4, 122.7, 145.7], "iao_charge": -0.57}, {"atom": "Si137", "bonds_angstrom": {"C160": 1.84, "C123": 1.857, "C138": 1.866}, "bond_angles_degrees": [110.7, 111.7, 113.1], "iao_charge": 1.08, "iao_charge_in_the_clean_stack": 1.06}, {"atom": "C155", "bonds_angstrom": {"O200": 1.365, "Si141": 1.915, "Si153": 1.922}, "bond_angles_degrees": [99.2, 106.0, 135.9], "iao_charge": -0.38, "iao_charge_in_the_clean_stack": -0.59}, {"atom": "Si145", "bonds_angstrom": {"O215": 1.618, "O266": 1.717, "C133": 1.833, "C130": 1.833}, "bond_angles_degrees": [97.0, 97.7, 105.6, 117.6, 118.0, 119.4], "iao_charge": 1.44, "iao_charge_in_the_clean_stack": 1.28}, {"atom": "C147", "bonds_angstrom": {"O266": 1.423, "Si154": 1.854, "Si122": 1.89}, "bond_angles_degrees": [106.2, 118.7, 120.7], "iao_charge": -0.4, "iao_charge_in_the_clean_stack": -1.09}], "new_bonds_angstrom": {"Si145–O266": 1.72, "C147–O266": 1.42, "Si153–O266": 1.77}, "broken_bonds_angstrom": {"Si137–C155": 2.33, "Si145–C147": 2.76}, "largest_move_of_a_host_atom_angstrom": {"within 5 Å": 0.58, "beyond": 0.13}, "localised_orbitals": [{"eV": 0.77, "spin": "both", "filling": 0.0, "share_on_the_near_atoms": 0.6, "largest_shares": {"C147": 0.3, "C155": 0.18, "Si137": 0.11, "O200": 0.06}}], "included_correction_for_periodic_images_eV": 0.46, "near_atoms_angstrom": {"C155": [0.43, 0.64, -0.78], "Si153": [-0.15, -1.18, -0.54], "O200": [0.88, 1.05, 0.44], "O257": [0.02, -1.45, 1.0], "C147": [1.71, -1.09, -1.68], "Si137": [-1.54, 1.55, -1.63], "O266": [1.15, -2.26, -1.09], "C140": [-1.55, -1.68, -1.56], "Si141": [1.7, 1.54, -1.89], "Si180": [2.49, 1.56, 0.7], "C160": [-3.0, 0.87, -0.73], "Si158": [-3.07, -1.0, -0.64], "H161": [-3.06, 1.3, 0.28], "O251": [-2.97, -1.49, 0.92], "Si154": [3.3, -0.77, -0.79], "C156": [3.21, 1.06, -0.89], "O211": [2.88, 0.88, 2.06], "C123": [-1.45, 0.91, -3.37], "Si122": [1.6, -0.89, -3.56], "C138": [-1.5, 3.41, -1.53], "Si145": [1.54, -3.85, -1.61], "O215": [1.75, -4.49, -0.14], "C130": [0.0, -4.2, -2.54], "C133": [3.14, -4.08, -2.47]}}, "change of HSE06's formation energy in a cell of twice the area, eV": -0.13}, {"charge": "+1", "formation_energy_eV": {"HSE06": 0.45, "HISS": 0.09, "r²SCAN": 0.66}, "in_HSE06": {"net_spin_moment_mu_B": 1, "atoms": [{"atom": "O266", "bonds_angstrom": {"C147": 1.426, "Si145": 1.652, "Si153": 1.861}, "bond_angles_degrees": [72.4, 120.6, 153.3], "iao_charge": -0.59}, {"atom": "Si145", "bonds_angstrom": {"O215": 1.622, "O266": 1.652, "C133": 1.83, "C130": 1.845}, "bond_angles_degrees": [94.3, 97.5, 104.1, 117.8, 118.5, 122.7], "iao_charge": 1.45, "iao_charge_in_the_clean_stack": 1.28}, {"atom": "C147", "bonds_angstrom": {"O266": 1.426, "Si154": 1.844, "Si122": 1.869, "Si153": 1.972}, "bond_angles_degrees": [64.1, 104.9, 116.1, 117.2, 118.7, 124.2], "iao_charge": -0.57, "iao_charge_in_the_clean_stack": -1.09}], "new_bonds_angstrom": {"Si145–O266": 1.65, "C147–O266": 1.43, "Si153–O266": 1.86}, "broken_bonds_angstrom": {"Si145–C147": 2.68}, "largest_move_of_a_host_atom_angstrom": {"within 5 Å": 0.44, "beyond": 0.11}, "hirshfeld_spins": {"C147": 0.25, "C155": 0.23, "O200": 0.11, "Si153": 0.07}, "hyperfine_couplings_MHz": [{"atom": "C147", "isotope": "C-13", "isotropic": 82.4, "principal_values": [46.0, 48.3, 153.0]}, {"atom": "C155", "isotope": "C-13", "isotropic": 53.9, "principal_values": [20.7, 23.5, 117.5]}, {"atom": "Si153", "isotope": "Si-29", "isotropic": 74.8, "principal_values": [55.3, 80.6, 88.5]}, {"atom": "Si137", "isotope": "Si-29", "isotropic": -34.8, "principal_values": [-55.5, -25.1, -23.9]}], "localised_orbitals": [{"eV": 0.82, "spin": "down", "filling": 0.0, "share_on_the_near_atoms": 0.66, "largest_shares": {"C147": 0.24, "C155": 0.23, "O200": 0.1, "Si153": 0.07}}], "included_correction_for_periodic_images_eV": 0.11, "near_atoms_angstrom": {"Si153": [0.02, -1.03, -0.66], "C155": [0.21, 0.93, -0.77], "O200": [0.71, 1.31, 0.47], "O257": [0.15, -1.3, 0.92], "Si137": [-1.5, 1.56, -1.55], "C147": [1.69, -1.24, -1.69], "C140": [-1.48, -1.64, -1.56], "O266": [1.2, -2.41, -1.04], "Si141": [1.63, 1.54, -1.87], "Si180": [2.38, 1.56, 0.7], "C160": [-3.03, 0.9, -0.73], "Si158": [-3.02, -0.97, -0.65], "H161": [-3.09, 1.3, 0.29], "C156": [3.13, 1.02, -0.87], "O251": [-2.97, -1.45, 0.91], "Si154": [3.25, -0.82, -0.8], "O211": [2.74, 0.85, 2.07], "Si122": [1.6, -0.95, -3.53], "Si145": [1.58, -3.91, -1.62], "O215": [1.86, -4.54, -0.15], "C130": [0.02, -4.21, -2.55], "C133": [3.17, -4.11, -2.5]}}, "change of HSE06's formation energy in a cell of twice the area, eV": -0.22, "higher_forms_without_the_electronic_search": {"HSE06": [{"eV_higher": 0.04, "net_spin_moment_mu_B": 1, "new_bonds_angstrom": {"Si109–O266": 1.76, "Si129–O266": 1.75, "C130–O266": 1.4}, "broken_bonds_angstrom": {"Si109–C130": 2.71, "Si129–C130": 2.47}}], "r²SCAN": [{"eV_higher": 0.04, "net_spin_moment_mu_B": 1, "new_bonds_angstrom": {"Si109–O266": 1.76, "Si129–O266": 1.75, "C130–O266": 1.42}, "broken_bonds_angstrom": {"Si109–C130": 2.73, "Si129–C130": 2.48}}]}}, {"charge": "0", "formation_energy_eV": {"HSE06": -1.11, "HISS": -1.34, "r²SCAN": -1.19}, "in_HSE06": {"net_spin_moment_mu_B": 0, "atoms": [{"atom": "O266", "bonds_angstrom": {"C155": 1.381, "Si153": 1.599}, "bond_angles_degrees": [125.5], "iao_charge": -0.64}, {"atom": "Si153", "bonds_angstrom": {"O266": 1.599, "O257": 1.605, "C147": 1.846, "C140": 1.854}, "bond_angles_degrees": [101.0, 105.4, 106.4, 112.7, 114.8, 115.8], "iao_charge": 1.48, "iao_charge_in_the_clean_stack": 1.29}, {"atom": "C155", "bonds_angstrom": {"O266": 1.381, "O200": 1.412, "Si141": 1.922, "Si137": 1.929}, "bond_angles_degrees": [93.5, 100.3, 108.5, 110.1, 122.3, 122.3], "iao_charge": -0.09, "iao_charge_in_the_clean_stack": -0.59}], "new_bonds_angstrom": {"Si153–O266": 1.6, "C155–O266": 1.38}, "broken_bonds_angstrom": {"Si153–C155": 2.65}, "largest_move_of_a_host_atom_angstrom": {"within 5 Å": 0.88, "beyond": 0.29}, "included_correction_for_periodic_images_eV": 0.0, "near_atoms_angstrom": {"O266": [0.0, 0.0, 0.0], "C155": [0.13, 1.21, -0.65], "Si153": [0.08, -1.44, -0.69], "O200": [0.67, 2.0, 0.39], "O257": [0.26, -2.38, 0.59], "Si137": [-1.53, 1.67, -1.53], "C140": [-1.52, -1.67, -1.61], "C147": [1.61, -1.67, -1.69], "Si141": [1.58, 1.58, -1.85], "Si180": [2.33, 1.8, 0.63], "Si158": [-3.0, -0.96, -0.65], "C160": [-3.05, 0.92, -0.74], "C156": [3.04, 0.98, -0.86], "Si154": [3.1, -0.92, -0.8], "O251": [-2.89, -1.42, 0.92], "O211": [2.61, 0.96, 1.94], "H161": [-3.13, 1.31, 0.28]}}, "change of HSE06's formation energy in a cell of twice the area, eV": 0.01, "higher_forms_without_the_electronic_search": {"r²SCAN": [{"eV_higher": 1.32, "net_spin_moment_mu_B": 0, "new_bonds_angstrom": {"Si122–O266": 1.59, "C147–O266": 1.44}, "broken_bonds_angstrom": {"Si122–C147": 2.97}}, {"eV_higher": 1.37, "net_spin_moment_mu_B": 0, "new_bonds_angstrom": {"C130–O266": 1.45, "Si145–O266": 1.61}, "broken_bonds_angstrom": {"C130–Si145": 2.72}}, {"eV_higher": 1.41, "net_spin_moment_mu_B": 0, "new_bonds_angstrom": {"C130–O266": 1.45, "Si139–O266": 1.62}, "broken_bonds_angstrom": {"C130–Si139": 2.73}}, {"eV_higher": 1.78, "net_spin_moment_mu_B": 0, "new_bonds_angstrom": {"Si145–O266": 1.58, "C147–O266": 1.44}, "broken_bonds_angstrom": {"Si145–C147": 2.67}}]}}, {"charge": "−1", "formation_energy_eV": {"HSE06": 3.98, "HISS": 4.3, "r²SCAN": 3.35}, "in_HSE06": {"net_spin_moment_mu_B": 1, "atoms": [{"atom": "O266", "bonds_angstrom": {"C130": 1.433, "Si145": 1.651}, "bond_angles_degrees": [127.4], "iao_charge": -0.66}, {"atom": "C130", "bonds_angstrom": {"O266": 1.433, "Si139": 1.861, "Si109": 1.869, "Si129": 1.875}, "bond_angles_degrees": [86.7, 95.8, 112.9, 113.9, 115.7, 129.2], "iao_charge": -0.65, "iao_charge_in_the_clean_stack": -1.1}, {"atom": "Si145", "bonds_angstrom": {"O266": 1.651, "O215": 1.687, "C133": 1.844, "C147": 1.908}, "bond_angles_degrees": [89.5, 95.3, 101.0, 112.3, 113.0, 141.2], "iao_charge": 1.25, "iao_charge_in_the_clean_stack": 1.28}], "new_bonds_angstrom": {"C130–O266": 1.43, "Si145–O266": 1.65}, "broken_bonds_angstrom": {"C130–Si145": 2.77}, "largest_move_of_a_host_atom_angstrom": {"within 5 Å": 0.64, "beyond": 0.07}, "hirshfeld_spins": {"Si145": 0.21, "Si146": 0.08, "Si154": 0.08, "C147": 0.05}, "hyperfine_couplings_MHz": [{"atom": "Si145", "isotope": "Si-29", "isotropic": -207.2, "principal_values": [-256.9, -183.3, -181.3]}, {"atom": "C147", "isotope": "C-13", "isotropic": 89.5, "principal_values": [87.5, 88.1, 92.9]}, {"atom": "C133", "isotope": "C-13", "isotropic": 34.1, "principal_values": [31.4, 31.6, 39.4]}, {"atom": "Si122", "isotope": "Si-29", "isotropic": -20.8, "principal_values": [-29.2, -16.9, -16.4]}], "localised_orbitals": [{"eV": 3.33, "spin": "up", "filling": 1.0, "share_on_the_near_atoms": 0.42, "largest_shares": {"Si145": 0.2, "C147": 0.07, "Si146": 0.07, "Si154": 0.05}}], "included_correction_for_periodic_images_eV": 0.11, "near_atoms_angstrom": {"C155": [0.14, 0.87, -0.82], "Si153": [0.13, -1.04, -0.8], "O200": [0.62, 1.35, 0.47], "O257": [0.28, -1.55, 0.74], "Si137": [-1.49, 1.56, -1.54], "C140": [-1.49, -1.64, -1.58], "Si180": [2.26, 1.58, 0.66], "C147": [1.66, -1.6, -1.67], "Si141": [1.57, 1.55, -1.85], "Si158": [-3.01, -0.96, -0.67], "C160": [-3.05, 0.91, -0.75], "C156": [3.05, 0.96, -0.87], "H161": [-3.11, 1.3, 0.27], "O251": [-2.95, -1.39, 0.91], "Si154": [3.16, -0.94, -0.81], "O211": [2.68, 0.87, 2.03], "Si145": [2.11, -3.41, -1.28], "Si139": [-1.65, -3.5, -1.68], "O266": [0.57, -3.98, -1.4], "Si129": [-0.04, 4.0, -2.57], "C130": [-0.19, -4.2, -2.6], "O215": [2.38, -4.45, 0.02], "Si109": [0.05, -3.48, -4.3], "C133": [3.24, -4.13, -2.54]}}, "higher_forms_without_the_electronic_search": {"r²SCAN": [{"eV_higher": 0.63, "net_spin_moment_mu_B": 1, "new_bonds_angstrom": {"Si121–O266": 1.77, "Si122–O266": 1.78, "Si153–O266": 1.7}}]}}, {"charge": "−2", "formation_energy_eV": {"HSE06": 6.01, "HISS": 6.72, "r²SCAN": 5.03}, "in_HSE06": {"net_spin_moment_mu_B": 0, "atoms": [{"atom": "O266", "bonds_angstrom": {"Si121": 1.721, "Si153": 1.738, "Si122": 1.742}, "bond_angles_degrees": [110.4, 111.0, 112.3], "iao_charge": -0.96}], "new_bonds_angstrom": {"Si121–O266": 1.72, "Si122–O266": 1.74, "Si153–O266": 1.74}, "largest_move_of_a_host_atom_angstrom": {"within 5 Å": 0.19, "beyond": 0.1}, "localised_orbitals": [{"eV": 1.04, "spin": "both", "filling": 1.0, "share_on_the_near_atoms": 0.62, "largest_shares": {"O266": 0.16, "C155": 0.1, "C147": 0.08, "C111": 0.06}}], "included_correction_for_periodic_images_eV": 0.41, "near_atoms_angstrom": {"C155": [0.18, 0.91, -0.68], "Si153": [0.12, -0.99, -0.84], "O200": [0.67, 1.47, 0.56], "O257": [0.27, -1.5, 0.76], "O266": [0.06, -0.45, -2.49], "Si137": [-1.46, 1.55, -1.55], "C140": [-1.59, -1.7, -1.45], "Si141": [1.56, 1.5, -1.84], "Si180": [2.31, 1.62, 0.67], "C147": [1.72, -1.77, -1.55], "Si158": [-3.04, -0.98, -0.63], "C160": [-3.04, 0.91, -0.75], "C156": [3.06, 0.91, -0.85], "H161": [-3.11, 1.32, 0.26], "Si154": [3.17, -0.99, -0.76], "O251": [-3.04, -1.35, 0.99], "O211": [2.76, 0.92, 2.04], "Si121": [-1.38, -0.95, -3.29], "Si122": [1.47, -0.99, -3.36]}}, "change of HSE06's formation energy in a cell of twice the area, eV": -0.03, "higher_forms_without_the_electronic_search": {"r²SCAN": [{"eV_higher": 0.23, "net_spin_moment_mu_B": 0, "new_bonds_angstrom": {"Si109–O266": 1.79, "Si110–O266": 1.79, "Si122–O266": 1.77, "Si145–O266": 1.79}}, {"eV_higher": 0.94, "net_spin_moment_mu_B": 0, "new_bonds_angstrom": {"Si121–O266": 1.78, "Si122–O266": 1.84, "Si153–O266": 1.93, "C155–O266": 1.5}, "broken_bonds_angstrom": {"C155–O200": 2.39}}, {"eV_higher": 1.9, "net_spin_moment_mu_B": 0, "new_bonds_angstrom": {"C130–O266": 1.45, "Si145–O266": 1.69}, "broken_bonds_angstrom": {"C130–Si145": 2.82}}]}}], "to_add_to_HSE06's_formation_energies_eV": {"with O from amorphous SiO₂ that is in equilibrium with the element Si": 4.29}, "charges_tried_and_not_held": {"r²SCAN": {"+2": "a hole lay in the stack's own filled states, wholly or in part"}}, "agreement_of_the_functionals": {"formation_energies_of_one_sign": "5 of 5"}, "run_times": ["r²SCAN relaxation in our DFT code (265 atoms): 40 s on 16 vCPUs (AMD EPYC).", "search of the defect's forms with the learned potential PET-MAD, 2 runs (266 atoms): 445 to 503 s each on 16 vCPUs (AMD EPYC).", "r²SCAN single point with a search for lower states in our DFT code (265 atoms): 95 s on 16 vCPUs (AMD EPYC).", "r²SCAN rough single points on the proposed forms in our DFT code, 6 runs (266 atoms): 88 to 150 s each on 16 vCPUs (AMD EPYC 9755, Intel Xeon 6975P-C, Intel Xeon Platinum 8488C).", "r²SCAN relaxation in our DFT code, 21 runs (265 to 266 atoms): 10 to 21 s each on one H100.", "relaxations with a learned potential, and not DFT, 9 runs (266 atoms): 7 to 19 s each on one shared H100.", "r²SCAN single point with a search for lower states in our DFT code, 6 runs (266 atoms): 10 to 25 s each on one H100.", "HSE06 relaxation in our DFT code (265 atoms): 244 s on 16 vCPUs (AMD EPYC).", "HSE06 single point with a search for lower states in our DFT code (265 atoms): 29 s on one H200.", "HSE06 relaxation in our DFT code, 12 runs (266 to 531 atoms): 14 to 82 s each on one H100.", "HSE06 single point with a search for lower states in our DFT code, 10 runs (266 atoms): 28 to 44 s each on one H100.", "HISS single point with a search for lower states in our DFT code, 6 runs (265 to 266 atoms): 43 to 62 s each on one H100.", "TASK single point with a search for lower states in our DFT code, 5 runs (266 atoms): 11 to 14 s each on one H100.", "TASK single point with a search for lower states in our DFT code (265 atoms): 78 s on 16 vCPUs (AMD EPYC)."]}